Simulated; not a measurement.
{"formula": "KOs2O6", "space_group": "Fd-3m", "property": "relaxed structure and ground state", "method": {"name": "r²SCAN0", "program": "dft", "in_general": "The crystal is relaxed with density functional theory in a plane-wave PAW code, using r²SCAN0, a hybrid of r²SCAN with a quarter of exact exchange, with spin. DFT starts from a learned potential's guess (PET-MAD or PET-OMat) where that lies near the starting structure, and from the starting structure too where the guess goes far. A few collinear magnetic orders are tried wherever a moment survives, and the relaxation keeps the starting symmetry unless such an order lowers it. All this is at 0 K, for perfectly ordered crystals, without zero-point energy, spin–orbit coupling, a Hubbard U or long-range dispersion forces. Here r²SCAN relaxes each crystal first and searches its magnetic orders. r²SCAN0 then relaxes it again on a coarser k-mesh, and its energy is corrected to the usual mesh by the change that r²SCAN shows between the two. In HSE06, where we tested it, that leaves an error of about 2 meV per atom in an insulator, and up to 20 in a metal. Where both functionals give a crystal no moments and a gap of over 0.15 eV, and r²SCAN shows that the coarser mesh displaces its structure, that is corrected in the same way."}, "notes": ["r²SCAN0 began from r²SCAN's result, and ran on a coarser k-mesh. Its energy is corrected to the usual mesh by the change that r²SCAN shows between the two, which in a metal leaves it uncertain by 5 to 20 meV per atom."], "caution": "Some of these results are doubtful; see the notes after them.", "values": {"volume_Å3_per_atom": 14.03, "density_g_per_cm3": 6.78, "formation_energy_eV_per_atom": -1.184, "band_gap_eV": 0.0, "magnetic_order": "antiferromagnetic", "net_spin_moment_μB_per_formula_unit": 0.0, "largest_atomic_spin_moment_μB": 1.07}, "structure": {"origin_choice": 2, "cell": {"a": 10.034}, "sites": [["K", "8a", 0.125, 0.125, 0.125], ["Os", "16d", 0.5, 0.5, 0.5], ["O", "48f", 0.4332, 0.125, 0.125]], "relaxed_in": "r²SCAN0", "starting_structure": "a measured one from the Crystallography Open Database", "before_relaxation": {"space_group": "Fd-3m", "origin_choice": 2, "cell": {"a": 10.086}, "sites": [["K", "8a", 0.125, 0.125, 0.125], ["Os", "16d", 0.5, 0.5, 0.5], ["O", "48f", 0.436, 0.125, 0.125]]}}, "measured": ["Measured at an unlisted temperature: a = 10.086 Å (Journal of Solid State Chemistry 179, 336, 2006; COD 1529026). The relaxed volume is 1.5% smaller. In the measured cell, the relaxed fractional coordinates put every atom within 0.03 Å of its measured place."], "notes_on_the_results": {"notes": ["Relaxed KOs₂O₆: space group Fd-3m, 18 atoms in the primitive cell, 14.03 Å³ per atom, 6.78 g/cm³", "Neighbours: K has 18 O (6 at 3.09 and 12 at 3.60 Å). Os has 6 O at 1.90 Å [OsO₆ octahedron]. O has 2 Os at 1.90 Å (139° apart) and 3 K (1 at 3.09 and 2 at 3.60 Å). The shortest Os–Os distance is 3.55 Å.", "Formation energy: −1.184 eV per atom, from bcc K (space group Im-3m), hcp Os (space group P6_3/mmc) and O₂ molecules.", "Magnetism: undecided, since r²SCAN0 can't rank its best parallel and opposed orders. The results here are for the one that is antiferromagnetic, with no net moment. Spins are opposed in 2/3 of the Os–Os pairs at 3.55 Å. The spins form (210) layers 1.1 Å apart, two up and two down. The moments within atomic spheres, whose radii are about 0.4 of each atom's shortest bond and so grow with it, are Os ±1.07 μB. r²SCAN searched the magnetic orders from six collinear starts, and its best with opposed spins was then relaxed in r²SCAN0, as were parallel spins. In r²SCAN0 it lies 22 meV per Os below them, give or take 90 on these k-meshes, which is too little to rank them. The order that can't be ranked against this one has a net moment. In r²SCAN itself, the best order with opposed spins lies 57 meV per Os below parallel spins.", "This order shifts atoms by up to 0.05 Å, which is averaged out in the structure above.", "r²SCAN had relaxed the crystal to 14.26 Å³ per atom.", "Band gap (r²SCAN0): none, so it is a metal. The run keeps the crystal's symmetry, so it would miss a gap that needs orbitals or charges to order."]}, "run_times": {"this_calculation": ["r²SCAN single point, 11 runs: from 6 s (18 atoms, 4×4×4 k-mesh, light settings) to 22 s (36 atoms, 16 k-points, spin-polarised) on 4 vCPUs (AMD EPYC), summing to 2.4 min.", "r²SCAN single point, 10 runs (36 atoms, spin-polarised): from 8 s (32 k-points, light settings) to 2.0 min (245 k-points) on 16 vCPUs, summing to 8.4 min.", "r²SCAN relaxation, 7 runs: from 7 s (18 atoms, 6×6×6 k-mesh, spin-polarised, 4 steps) to 1.7 min (36 atoms, 72 k-points, spin-polarised, 7 steps) on 16 vCPUs, summing to 5.0 min.", "r²SCAN single point (36 atoms, 32 k-points, spin-polarised, light settings): 3.7 min on 16 vCPUs (Intel Xeon).", "r²SCAN+U single point, 16 runs (18 atoms): from 4 s (4×4×4 k-mesh, light settings) to 19 s (4×4×4 k-mesh, spin-polarised) on 4 vCPUs (AMD EPYC), summing to 2.7 min.", "r²SCAN+U single point, 4 runs (spin-polarised): from 8 s to 24 s (both of those: 18 atoms, 7×7×7 k-mesh) on 16 vCPUs (Intel Xeon), summing to 61 s.", "r²SCAN+U search for the lowest filling of the orbitals, 2 runs (18 atoms, 2×2×2 k-mesh, spin-polarised, light settings): 8 to 78 s each on 4 vCPUs (AMD EPYC).", "r²SCAN0 single point, 5 runs (36 atoms, 16 k-points, spin-polarised): 7.5 to 24 min each on 32 vCPUs, summing to 91 min.", "r²SCAN0 single point, 2 runs (36 atoms, 16 k-points): 6.8 to 7.1 min each on 16 vCPUs (AMD EPYC).", "PBEsol+U single point, 10 runs (36 atoms, 4 k-points, spin-polarised): 7 to 12 s each on 4 vCPUs (AMD EPYC), summing to 94 s.", "PBEsol+U search for the lowest filling of the orbitals, 2 runs (36 atoms, 4 k-points, spin-polarised, light settings): 64 s to 4.0 min each on 4 vCPUs (AMD EPYC).", "r²SCAN0 relaxation, 2 runs (36 atoms, 16 k-points, spin-polarised): 21 min (5 steps) and 27 min (6 steps) on 32 vCPUs (AMD EPYC).", "Together these used 84 vCPU-hours."]}}